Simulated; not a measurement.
{"formula": "Rb2HgTe", "space_group": "Fm-3m", "property": "spin–orbit splittings at the band edges", "method": {"name": "r²SCAN with spin–orbit coupling", "program": "dft", "known_error": "In our tests on 11 semiconductors with no atom heavier than tellurium, r²SCAN's split-off energies were typically 5% under the measured ones (in Carrier and Wei, arXiv:cond-mat/0403409), while its gaps are usually too narrow, and its spin splittings have had only one test against measurement (Sakano et al., arXiv:1205.3005)."}, "notes": ["The bands, and so the gap, were made self-consistent with spin–orbit coupling, with no atom moved.", "The crystal has an inversion, which with time reversal keeps every level twofold, so no band's spins are split.", "The remaining notes are on the crystal's structure and ground state.", "The gap in r²SCAN+rVV10 is typically 20 to 30% too narrow, by our tests.", "With spin–orbit coupling a gap in r²SCAN+rVV10 is usually too narrow, so it needn't be nearer the real one than the gap without."], "caution": "Some of these results are doubtful; see the notes after them.", "structure": {"cell": {"a": 8.505}, "sites": [["Rb", "8c", 0.25, 0.25, 0.25], ["Hg", "4a", 0, 0, 0], ["Te", "4b", 0.5, 0.5, 0.5]], "relaxed_in": "r²SCAN+rVV10", "starting_structure": "a calculated one from the Alexandria database"}, "values": {"r²SCAN_gap_without_the_coupling_eV": 2.36, "r²SCAN_gap_with_the_coupling_eV": 1.98, "valence_top_at": "L", "conduction_bottom_at": "L", "valence_spin_splitting_meV": 0, "valence_spin_splitting_coefficient_α_eV_Å": 0, "conduction_spin_splitting_meV": 0, "conduction_spin_splitting_coefficient_α_eV_Å": 0}, "ground_state": {"method": "r²SCAN+rVV10", "program": "dft", "energy_above_hull_meV_per_atom": 6, "magnetic_order": "none"}, "notes_on_the_results": {"notes": ["Without the coupling, the valence edge at L has three levels within 341 meV. With it, the second pair of levels there lies 237 meV lower than the first, and the third 795 meV lower. The closest fit to one threefold level has a split-off energy of 628 meV. That doesn't count as a value, since levels so far apart may be unrelated, and fit by chance.", "Without the coupling, the conduction edge isn't a threefold level that lies clear of the other bands, so it gets no split-off energy."]}, "run_times": {"this_property": ["r²SCAN single point, 2 runs (4 atoms): 5 s (4×4×4 k-mesh) and 6 s (6×6×6 k-mesh) on 4 vCPUs (Intel Xeon).", "r²SCAN single point with band energies, 3 runs (4 atoms, 4×4×4 k-mesh): from 5 s (bands at 25 k-points) to 8 s (bands at 32 k-points) on 4 vCPUs (Intel Xeon), summing to 19 s.", "r²SCAN+SOC single point with band energies (4 atoms, 4×4×4 k-mesh, with a search for the band edges over many further k-points): 7 s on 16 vCPUs (Intel Xeon).", "Together these used 3.9 vCPU-minutes."]}}